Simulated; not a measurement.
{"formula": "K2CaPuO6", "space_group": "Fm-3m", "property": "refractive index and optical absorption", "method": {"name": "r²SCAN by independent particles, moved to HSE06's gap, without excitons, local fields, phonons or spin–orbit coupling", "program": "dft", "known_error": "In our tests on 54 crystals with direct gaps over 1.2 eV, it missed the refractive index measured below the gap by 3% on average, while Abbe numbers were about a quarter too high, and absorption near the edge was often only half the measured."}, "notes": ["The onsets share the error of HSE06's gap. In our three tests on gaps that end in an empty f level, HSE06 without spin–orbit coupling lay 0 to 1.1 eV above the measured optical gap.", "Coordinates of k are in the reciprocal axes of the conventional cell.", "The remaining notes are on the crystal's structure and ground state.", "The ground state's two gaps alone don't show whether spin–orbit coupling has inverted the bands.", "Where empty 5f levels set the gap, that in r²SCAN can be far narrower than a hybrid functional's, and we haven't tested it against measurement.", "With spin–orbit coupling a gap in r²SCAN is usually too narrow, unless the bands are inverted, so it needn't be nearer the real one than the gap without."], "caution": "Some of these results are doubtful; see the notes after them.", "structure": {"cell": {"a": 8.531}, "sites": [["K", "8c", 0.25, 0.25, 0.25], ["Ca", "4a", 0, 0, 0], ["Pu", "4b", 0.5, 0.5, 0.5], ["O", "24e", 0.2706, 0, 0]], "relaxed_in": "r²SCAN", "starting_structure": "a calculated one from the Alexandria database"}, "values": {"refractive_index_at_long_wavelengths": 2.04, "electronic_permittivity": 4.16, "refractive_index_at_589_nm": 2.15, "abbe_number": null, "onset_of_direct_absorption_at_1_per_μm_eV": 3.51, "onset_above_band_gap_eV": 1.05, "onset_of_direct_absorption_at_10_per_μm_eV": 3.55, "direct_absorption_at_589_nm_per_μm": 0, "efficiency_of_an_ideal_solar_cell_0.5_μm_thick_by_direct_absorption_percent": 2.0}, "ground_state": {"method": "r²SCAN", "program": "dft", "energy_above_hull_meV_per_atom": 45, "magnetic_order": "none"}, "notes_on_the_results": {"notes": ["Every transition is moved up by 1.80 eV, which makes the least direct gap 2.46 eV, as in HSE06. That is also its band gap, to within 0.02 eV.", "The transition across r²SCAN's least direct gap, at a point near k = (0.51, 0.51, 0), is forbidden or nearly so: its Kane energy 2|p|²/m is under 0.01 eV. No transition at that point up to 3.0 eV higher has a mean Kane energy of 1 eV.", "Direct absorption that is under 1 per μm, but can still matter in a thick piece, begins at the least direct gap of 2.46 eV.", "Up to 9 eV, the mean ε₂, smoothed by 0.1 eV, has peaks of 7.4 at 3.9 eV, 2.6 at 5.7 eV, 6.7 at 7.3 eV and 6.1 at 8.6 eV.", "The index rises by 0.0960 from 656 to 486 nm, for an Abbe number of 12.0, which doesn't count, since the crystal absorbs at or near those wavelengths.", "Sunlight (AM1.5G) offers 6.8 mA/cm² above the band gap of 2.45 eV, of which a film 500 nm thick on a mirror, with no reflection at its front, absorbs 1.1. With only the radiative loss of a perfect absorber with that gap, a film's efficiency would be 2.0%. That is as uncertain as the absorption near the edge.", "The shift exceeds the gap that it corrects, so the strength of the absorption near the edge is uncertain. If p, d or f levels of Pu form a band edge, spin–orbit coupling mixes them, which can brighten a weak or forbidden transition, though not one that parity forbids. r²SCAN misplaces the f levels of Pu, so the transitions from or to them are unreliable.", "Spin–orbit coupling, which is left out, narrows the least direct gap by 0.35 eV, and may move the onsets by as much. The absorption at 589 nm could then be much stronger. A solar cell's efficiency could be far from this one."]}, "run_times": {"this_property": ["HSE06 single point with band energies (10 atoms, 5×5×5 k-mesh, bands at 4 k-points): 56 s on 16 vCPUs (Intel Xeon).", "r²SCAN single point with independent-particle optics, 2 runs (10 atoms, 6×6×6 k-mesh): 20 s (1 k-point for the optics, 31 empty bands) and 2.2 min (50 empty bands, k·p interpolation between the k-points) on 4 vCPUs (Intel Xeon).", "Together these used 25 vCPU-minutes."]}}